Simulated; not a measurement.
{"formula": "Rh5Te8", "space_group": "P-3m1", "property": "plasma frequency and Fermi velocity", "method": {"name": "r²SCAN", "program": "The DFT code and BoltzTraP2 26.3.1", "known_error": "In our tests on 28 metals, its plasma frequencies missed the measured ones by 13% in the median and were mostly too high, most of all in the magnets Fe and FeSn, at 1.7 and 2.6 times the measured."}, "notes": ["BoltzTraP2 interpolated the bands from 619 irreducible k-points. The sums over the Fermi surface are at 300 K, without spin–orbit coupling. The plasma frequency is Drude's, unscreened. All electrons are taken to have one mean free path λ, which isn't calculated. Correlations that make electrons heavier are left out."], "structure": {"cell": {"a": 7.951, "c": 5.6}, "sites": [["Rh", "1a", 0, 0, 0], ["Rh", "1b", 0, 0, 0.5], ["Rh", "3e", 0.5, 0, 0], ["Te", "2d", "1/3", "2/3", 0.2441], ["Te", "6i", 0.169, 0.831, 0.7569]], "relaxed_in": "r²SCAN", "starting_structure": "a calculated one, made by putting other elements into a structure from the Materials Project or the Crystallography Open Database and relaxing it with the learned potential PET-OMat"}, "values": {"plasma_frequency_eV": 2.87, "rms_fermi_velocity_1e5_m_per_s": 3.2, "resistivity_times_mean_free_path_1e-16_ohm_m2": 21.6, "lowest_plasma_frequency_eV": 2.6, "highest_plasma_frequency_eV": 3.0, "resistivity_times_mean_free_path_along_best_axis_1e-16_ohm_m2": 21.2, "resistivity_times_mean_free_path_along_worst_axis_1e-16_ohm_m2": 22.5}, "ground_state": {"method": "r²SCAN", "program": "dft", "energy_above_hull_meV_per_atom": 22, "magnetic_order": "none"}, "notes_on_the_results": {"notes": ["The plasma frequency is 3.00 eV in the ab plane and 2.60 along c, with a root mean square of 2.87. On their own k-mesh, these sums have 0.73 states per eV and atom at the Fermi level.", "The resistivity times λ is 21.2 × 10⁻¹⁶ Ω m² in the ab plane and 22.5 along c, with a harmonic mean of 21.6."]}, "run_times": {"this_property": ["r²SCAN single point with band energies, 8 runs (13 atoms, 175 k-points): from 9 s (bands at 37 k-points) to 29 s (bands at 320 k-points) on 16 vCPUs (AMD EPYC), summing to 2.8 min.", "BoltzTraP2, band interpolation and Boltzmann transport, 4 runs (13 atoms): from 2 s (6 bands, 104 irreducible k-points) to 4 s (6 bands, 619 irreducible k-points) on 4 vCPUs (AMD EPYC), summing to 12 s.", "Together these used 45 vCPU-minutes."]}}